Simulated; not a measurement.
{"formula": "C14H24LiP", "space_group": "P-1", "property": "band gap", "method": {"name": "HSE06, without phonons or spin–orbit coupling, but for the values that name the coupling", "program": "dft", "known_error": "In our tests on crystals of molecules or rare-gas atoms, HSE06's gap was 2 to 4.6 eV narrower than our G₀W₀'s and 3.8 narrower than one measured band gap, though 0.3 above one edge of absorption."}, "notes": ["Coordinates of k are in the reciprocal axes of the conventional cell."], "values": {"band_gap_eV": 5.32, "gap_type": "indirect", "valence_top_at": "zone-boundary point k = (0, 0, 0.5)", "conduction_bottom_at": "Γ", "least_direct_gap_eV": 5.36, "least_direct_gap_at": "Γ", "band_gap_with_spin_orbit_eV": 5.32}, "structure": {"cell": {"a": 7.936, "b": 8.908, "c": 10.382, "alpha": 88.45, "beta": 76.86, "gamma": 70.97}, "sites": [["Li", "2i", 0.1152, 0.3853, 0.1316], ["C", "2i", 0.037, 0.3303, 0.3437], ["C", "2i", 0.0234, 0.7596, 0.7352], ["C", "2i", 0.0392, 0.202, 0.8651], ["C", "2i", 0.0545, 0.5077, 0.6683], ["C", "2i", 0.1519, 0.653, 0.7961], ["C", "2i", 0.171, 0.4951, 0.7569], ["C", "2i", 0.2454, 0.1485, 0.8032], ["C", "2i", 0.2801, 0.0744, 0.6644], ["C", "2i", 0.3053, 0.8669, 0.3024], ["C", "2i", 0.3386, 0.3577, 0.9678], ["C", "2i", 0.3418, 0.0212, 0.8892], ["C", "2i", 0.3828, 0.5738, 0.2898], ["C", "2i", 0.4501, 0.7097, 0.319], ["C", "2i", 0.4743, 0.6992, 0.4613], ["P", "2i", 0.3269, 0.3232, 0.8068], ["H", "2i", 0.0022, 0.9039, 0.1152], ["H", "2i", 0.0225, 0.1123, 0.2527], ["H", "2i", 0.0045, 0.2692, 0.959], ["H", "2i", 0.0405, 0.7258, 0.2006], ["H", "2i", 0.0371, 0.4105, 0.619], ["H", "2i", 0.1389, 0.2833, 0.4012], ["H", "2i", 0.1729, 0.8698, 0.3652], ["H", "2i", 0.2179, 0.1599, 0.5974], ["H", "2i", 0.2243, 0.6842, 0.8619], ["H", "2i", 0.2203, 0.979, 0.6721], ["H", "2i", 0.2589, 0.5815, 0.3653], ["H", "2i", 0.2924, 0.9202, 0.8876], ["H", "2i", 0.2902, 0.8788, 0.2002], ["H", "2i", 0.3095, 0.0661, 0.9917], ["H", "2i", 0.3344, 0.9706, 0.3324], ["H", "2i", 0.3621, 0.4716, 0.9731], ["H", "2i", 0.3504, 0.5819, 0.1926], ["H", "2i", 0.3462, 0.6983, 0.5282], ["H", "2i", 0.4257, 0.0215, 0.6199], ["H", "2i", 0.4177, 0.4095, 0.5273], ["H", "2i", 0.4539, 0.2646, 0.9935], ["H", "2i", 0.4903, 0.9772, 0.853], ["H", "2i", 0.4836, 0.4573, 0.294], ["H", "2i", 0.4928, 0.2006, 0.5067]], "relaxed_in": "r²SCAN+rVV10", "starting_structure": "a measured one from the Crystallography Open Database"}, "ground_state": {"method": "r²SCAN+rVV10", "program": "dft", "energy_above_hull_meV_per_atom": 101, "band_gap_eV": 4.44, "magnetic_order": "none"}, "notes_on_the_results": {"notes": ["Spin–orbit coupling doesn't change the gap in r²SCAN on this structure, and so is taken not to change HSE06's."]}, "run_times": {"this_property": ["HSE06 single point with band energies (80 atoms, 12 k-points, bands at 6 k-points): 45 s on 32 vCPUs (Intel Xeon).", "r²SCAN single point, 2 runs (80 atoms): 12 s (18 k-points) and 12 s (60 k-points) on 16 vCPUs.", "r²SCAN single point with band energies, 2 runs (80 atoms, 18 k-points): 8 s (bands at 14 k-points) and 64 s (bands at 64 k-points) on 16 vCPUs.", "r²SCAN+SOC single point with band energies (80 atoms, 18 k-points, with a search for the band edges over many further k-points): 39 s on 16 vCPUs (Intel Xeon).", "Together these used 60 vCPU-minutes.", "Of these, the runs added for a study of the band edges with spin–orbit coupling (methods run: r²SCAN, r²SCAN+SOC) used 36 vCPU-minutes.", "A calculation may also rest on runs that weren't added for it."]}}